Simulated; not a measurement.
{"formula": "CsCrP2O2Se4S", "space_group": "C2", "property": "effective masses", "method": {"name": "r²SCAN+rVV10 without spin–orbit coupling or phonons, as the bare bands' conductivity masses, averaged over each edge's carriers at 300 K", "program": "The DFT code and BoltzTraP2 26.3.1", "known_error": "We have no test on magnets, whose masses depend strongly on the functional."}, "notes": ["A carrier's mass is the harmonic mean over directions.", "The distance to the next band is the least at one k-point, among the states within 0.1 eV of the edge.", "The moments are held in their order, which a real crystal may have lost at 300 K. Another order, even of nearly the same energy, can halve or double a heavy mass.", "Values are capped at 50 mₑ. A heavier mass is only rough, and the interpolation's noise can make it far too light.", "The remaining notes are on the crystal's structure and ground state.", "Without a U, the gap in r²SCAN+rVV10 of a compound with moments on an open d shell can be several times too narrow.", "r²SCAN+rVV10 can choose the wrong magnetic order, or give one to a crystal that really has none."], "caution": "Some of these results are doubtful; see the notes after them.", "structure": {"cell": {"a": 9.237, "b": 13.642, "c": 4.226, "beta": 93.69}, "sites": [["Cs", "2a", 0, 0, 0], ["Cr", "2b", 0, 0.7389, 0.5], ["P", "4c", 0.2085, 0.29, 0.3051], ["O", "4c", 0.1558, 0.8428, 0.5298], ["Se", "4c", 0.1224, 0.417, 0.9758], ["Se", "4c", 0.1849, 0.6648, 0.9242], ["S", "2b", 0, 0.2383, 0.5]], "relaxed_in": "r²SCAN+rVV10", "starting_structure": "a calculated one from the Open Quantum Materials Database"}, "values": {"electron_mass_mₑ": 0.82, "electron_masses_by_direction_mₑ": {"at 4° from [10−1]": 0.3, "along b": 5.0, "at 20° from the normal to the ab plane": 6.4}, "electron_density_of_states_mass_mₑ": 2.8, "effective_density_of_conduction_states_at_300_K_per_cm3": 1.2e+20, "distance_to_the_next_conduction_band_of_its_spin_eV": 0.52, "hole_mass_mₑ": 1.6, "hole_masses_by_direction_mₑ": {"at 17° from a": 0.55, "at 17° from the normal to the ab plane": 11, "along b": "over 50"}, "hole_density_of_states_mass_mₑ": 4.7, "effective_density_of_valence_states_at_300_K_per_cm3": 2.6e+20, "distance_to_the_next_valence_band_of_its_spin_eV": 0.33}, "ground_state": {"method": "r²SCAN+rVV10", "program": "dft", "energy_above_hull_meV_per_atom": 377, "magnetic_order": "antiferromagnetic"}, "notes_on_the_results": {"notes": ["Holes: 0.55 mₑ at 17° from a, 11.4 at 17° from the normal to the ab plane and 61 along b, with a harmonic mean of 1.57. Their density-of-states mass, with all bands and valleys, is 4.74 mₑ. At the edge's own wavevector, the next band of its spin lies 0.49 eV lower. Among the states within 0.1 eV of the edge, that vertical distance falls to about 0.33 eV.", "The gap of these bands, 0.40 eV, is well under HSE06's, 0.92, but HSE06 can overstate the gaps of such compounds, so either may be the nearer.", "The real crystal may be a metal, without these band edges.", "The magnetic cell is twice as large as the crystal's primitive cell. That folds the bands, so the next band can be the same one, brought from another wavevector.", "The remaining notes are on the crystal's structure and ground state.", "The crystal's relaxation moved far from the starting structure.", "Started from a learned potential's guess instead, DFT relaxes the crystal into another form, with space group C2 and 25.01 Å³ per atom, which is 192 meV per atom lower, and which the energy above the hull doesn't count."]}, "run_times": {"this_property": ["r²SCAN+rVV10 single point with band energies, 7 runs (22 atoms, 180 k-points, spin-polarised): from 93 s (bands at 1 k-point) to 5.8 min (bands at 262 k-points) on 16 vCPUs, summing to 25 min.", "BoltzTraP2, band interpolation and Boltzmann transport (22 atoms, 6 bands, 769 irreducible k-points): 31 s on 4 vCPUs (AMD EPYC).", "Together these used 6.8 vCPU-hours."]}}